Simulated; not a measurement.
{"formula": "Ti6Sn2N", "space_group": "P-3m1", "property": "surface energy and work function", "of": {"face": "(1 0 -1 1)", "termination": "2 Ti, with TiSn at 1.20 Å beneath it as cut"}, "method": {"name": "r²SCAN on a slab", "program": "dft", "known_error": "In our r²SCAN tests on four faces of Fe and Ni, work functions were 0.25 to 1.0 eV too low, and Fe's mean surface energy matched measurement; other magnets' are untested."}, "notes": ["The slab was started in the crystal's magnetic order, and no other was tried at the face.", "The surface stress is rough: in our test on one face of a metal, it went from 0.8 to 1.9 N/m with the mesh and the thickness.", "The cut breaks 24.1 Ti–Sn (2.96 to 2.97 Å) and 24.1 Ti–Ti (2.86 to 3.03 Å) bonds per nm², for the two new faces together.", "The slab is bare and stoichiometric. A learned potential (PET-OMat) chose its cut and starting positions, from which r²SCAN relaxed it. A reconstruction may have been missed, and no other thickness was tried.", "The values leave out spin–orbit coupling."], "caution": "The crystal's structure or ground state is in some doubt; see the notes after the results.", "structure": {"cell": {"a": 5.913, "c": 4.803}, "sites": [["Ti", "6i", 0.1627, 0.8373, 0.2574], ["Sn", "2d", "1/3", "2/3", 0.7564], ["N", "1a", 0, 0, 0]], "relaxed_in": "r²SCAN", "starting_structure": "a calculated one from the Open Quantum Materials Database", "slab": {"atoms": 54, "thickness_A": 10.5, "surface_cell": {"a": 5.91, "b": 14.04, "gamma": 90.0}}}, "values": {"surface_energy_J_per_m2": 1.87, "work_function_eV": 3.6, "tensile_surface_stress_averaged_over_directions_N_per_m": 0.2, "outer_atoms_move_out_from_slab_middle_A": {"Ti": -0.19}}, "ground_state": {"method": "r²SCAN", "program": "dft", "energy_above_hull_meV_per_atom": 0, "magnetic_order": "antiferromagnetic", "kind_of_order_is_decided_in_this_method": false}, "notes_on_the_results": {"notes": ["The remaining notes are on the crystal's structure and ground state.", "The magnetic order is undecided, since the lowest states are too close to rank with confidence. Only some starts reach its moments, and DFT often gives such a metal moments that the real one lacks, so this one's may not be real."]}, "run_times": {"this_property": ["The learned potential PET-OMat, first guess at the structure, which DFT may not use (18 atoms): 6 s on 4 vCPUs (AMD EPYC).", "The learned potential PET-OMat, screening and relaxations of candidate slabs, 4 runs: from 24 s (at most 96 atoms, 1 face) to 84 s (at most 96 atoms, 10 faces) on 16 vCPUs (AMD EPYC), summing to 3.2 min.", "r²SCAN relaxation in a fixed cell, 3 runs (spin-polarised, cell with vacuum): from 1.9 min (54 atoms, 28 k-points, 5 steps) to 3.2 min (54 atoms, 21 k-points, 7 steps) on 16 vCPUs (Intel Xeon), summing to 8.2 min.", "r²SCAN single point, 3 runs (spin-polarised, cell with vacuum): from 97 s (36 atoms, 100 k-points) to 5.2 min (54 atoms, 60 k-points) on 16 vCPUs (Intel Xeon), summing to 9.5 min.", "r²SCAN single point (18 atoms, 780 k-points, spin-polarised): 1.7 min on 16 vCPUs (AMD EPYC).", "r²SCAN single point, 2 runs (18 atoms, spin-polarised): 3 s (700 k-points) and 6 s (760 k-points) on one H100 GPU.", "Together these used 6.0 vCPU-hours and 9 s of an H100.", "These runs were for 3 cuts of its faces together."]}}